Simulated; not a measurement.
{"formula": "La2AuSe", "space_group": "Cmcm", "property": "electric field gradients and quadrupole couplings", "method": {"name": "r²SCAN+rVV10", "program": "dft", "known_error": "These runs use's own PAW data, which differ from the ground state's."}, "notes": ["The gradients are for atoms at rest. Vzz is the tensor's principal value of largest size. A coupling is the size of eQVzz/h, for the isotope's tabulated quadrupole moment Q (Stone, IAEA, INDC(NDS)-0833, 2021). A site's number counts its element's sites in the structure's order.", "Spin–orbit coupling is left out, which can move the gradients at and beside Au. In our tests it moved some heavy elements' by next to nothing, and Bi's in Bi₂Se₃ by over half."], "caution": "Some of these results are doubtful; see the notes after them.", "values": {"sites": {"La1": {"Vzz_1e21_V_per_m2": -1.65, "asymmetry": 0.63, "isotope": "139La", "quadrupole_coupling_size_MHz": 8.2, "highest_NQR_line_MHz": 1.68}, "La2": {"Vzz_1e21_V_per_m2": -2.92, "asymmetry": 0.98, "isotope": "139La", "quadrupole_coupling_size_MHz": 14.5, "highest_NQR_line_MHz": 2.79}, "Au": {"Vzz_1e21_V_per_m2": -30.3, "asymmetry": 0.75, "Vzz_axis": "along b (towards a neighbouring La)", "isotope": "197Au", "quadrupole_coupling_size_MHz": 401, "highest_NQR_line_MHz": 219}, "Se": {"Vzz_1e21_V_per_m2": 1.33, "asymmetry": 0.22}}}, "structure": {"cell": {"a": 4.112, "b": 24.3, "c": 4.486}, "sites": [["La", "4c", 0, 0.0659, 0.25], ["La", "4c", 0, 0.3146, 0.25], ["Au", "4c", 0, 0.456, 0.25], ["Se", "4c", 0, 0.1902, 0.25]], "relaxed_in": "r²SCAN+rVV10", "starting_structure": "a calculated one from the Alexandria database"}, "ground_state": {"method": "r²SCAN+rVV10", "program": "dft", "energy_above_hull_meV_per_atom": 39, "magnetic_order": "none"}, "notes_on_the_results": {"notes": ["By Löwdin's projections in the DFT code, Au's d orbitals hold 9.56 electrons, and dxy + dx²−y² − (dxz + dyz)/2 − dz² is −0.02, with z along the axis of Vzz. These counts move charge from anions to cations, so they compare only between sites with like neighbours, and to about 0.03 electron. A positive imbalance makes Vzz more positive, but uneven p orbitals, which aren't counted, often outweigh it.", "The gradient at Au is less sure than the known error says. Those of linear gold(I) were 11 to 38% too small, and those of square-planar gold(III) up to 1.9 mm/s off, most of all where the measured one is near zero.", "At La1, La2 and Se, a coarser mesh of k-points may change the gradient by up to a quarter, or by 0.04 × 10²¹ V/m² where it is small.", "Where the asymmetry is near 1, Vzz's sign and axis say little."]}, "run_times": {"this_property": ["r²SCAN+rVV10 single point with electric field gradients (8 atoms, 1,760 k-points): 4.2 min on 4 vCPUs (Intel Xeon).", "r²SCAN+rVV10 single point with electric field gradients on a coarser k-mesh as a check (8 atoms, 880 k-points): 2.0 min on 4 vCPUs (Intel Xeon).", "r²SCAN+rVV10 single point (8 atoms, 480 k-points): 16 s on 16 vCPUs (AMD EPYC).", "Together these used 29 vCPU-minutes."]}}